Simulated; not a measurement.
{"material": "amorphous Ge₄₉S₅₁", "family": "selector and phase-change alloys", "design": {"base": "S", "second": "Ge", "second_percent": 49, "third": null, "third_percent": 0, "fourth": null, "fourth_percent": 0}, "nominal_atomic_percent": {"Ge": 49.0, "S": 51.0}, "method": "One cell of this glass, which learned potentials quenched from the melt and DFT then relaxed. One cell's values scatter about the glass's. The melts were cooled under a load, which was chosen to bring six trial glasses near their measured densities. So fast a quench leaves more disorder than a real glass has, and the composition may really crystallise or unmix. VASP then calculated the cells in r²SCAN+rVV10 at one k-point, without spin. A cell counts as relaxed if no force is over 0.15 eV/Å. A learned potential proposes how the ions follow a strain or a field, and directions in which it slides are pinned. That can leave one cell's modulus a fifth too high. The moduli are Voigt's averages, an upper bound. Neighbours are counted within 0.4 Å of the sum of their covalent radii but not across four-membered rings, and their means are over the atoms. The mean bond length averages each kind of bond's median. The formation energy is from the elements' crystals and molecules, whose runs had their own cutoff and k-meshes, with no correction. The electrons' responses are plain r²SCAN's. The spectrum is of independent electrons on a finer mesh, with the empty bands raised by HSE06's shift. Tauc's line is fitted where α is 100,000 to 400,000 per cm. The index is at 1550 nm, from that spectrum alone. The index leaves out the defects' absorption, below the Tauc gap or under 0.25 eV in r²SCAN. A nearly gapless cell's index can be a fifth from the others'.", "check_against_measurements": {"summary": "Against measurements on chalcogenide films and glasses, this method's mean error, and its root-mean-square error in a change, were: density 3% low and 4% (32 cases, and 1 with no value); Young's modulus 14% low and 20% (32 cases); index 7% high and 11% (18 cases); dielectric constant κ 4% high and 24% (8 cases, and 2 with no value); Tauc gap 22% low and 29% (27 cases). Over amorphous materials of all sorts, they were 1% high and 2% for 50 bond lengths, and 1% high and 13% for 53 coordination numbers. Between like materials the Tauc gap did no better than predicting no change. There were too few cases to judge dielectric constant κ. No formation energy or thermal conductivity was compared.", "properties": {"density": {"bar": "met", "least_change_taken_as_resolved": "10%"}, "Young's modulus": {"bar": "missed, with an error in a change of 20%, against a bar of 13% and 44% for predicting no change", "least_change_taken_as_resolved": "22%"}, "refractive index": {"bar": "missed, with an error in a change of 11%, against a bar of 3.5% and 22% for predicting no change", "least_change_taken_as_resolved": "13%"}, "mean bond length": {"bar": "missed, with an error in a change of 2.7% among films, against a bar of 2% and 22% for predicting no change", "least_change_taken_as_resolved": "4%"}, "mean coordination number": {"bar": "missed, with an error in a change of 13% (15% among films), against a bar of 10% and 69% for predicting no change", "least_change_taken_as_resolved": "17%"}}, "failed": {"Tauc gap, between like materials": "an error in a change of 29%, against a bar of 9% and 24% for predicting no change"}}, "atoms_in_the_cell": {"Ge": 49, "S": 51}, "density_g_per_cm3": 3.66, "youngs_modulus_gpa": 33.139, "mean_coordination": 2.92, "mean_bond_length_angstrom": 2.362, "formation_energy_ev_per_atom": -0.172, "static_dielectric_constant": 21.09, "refractive_index": 3.262, "tauc_gap_ev": 1.055, "bulk_modulus_gpa": 24.53, "shear_modulus_gpa": 12.997, "electronic_dielectric_constant": 10.378, "hse06_gap_between_levels_at_gamma_ev": 0.771, "failures": [], "structure_from_the_learned_potential": {"cubic_cell_side_angstrom": 13.321, "positions_angstrom": {"Ge": [[5.559, 2.84, 11.102], [13.03, 13.125, 9.199], [5.234, 4.027, 3.784], [0.787, 10.906, 9.848], [5.884, 7.354, 1.484], [3.684, 0.183, 3.604], [0.908, 9.269, 6.473], [4.821, 6.988, 8.07], [1.421, 5.09, 10.855], [3.479, 2.56, 2.672], [9.286, 4.012, 12.53], [8.058, 5.779, 9.018], [3.04, 1.523, 11.425], [0.172, 4.186, 8.506], [9.962, 11.162, 3.227], [3.632, 11.134, 12.073], [5.464, 13.134, 0.731], [9.348, 12.91, 6.867], [4.133, 10.961, 7.54], [12.874, 8.699, 2.049], [7.362, 6.84, 4.741], [8.253, 1.658, 9.714], [12.217, 5.31, 2.52], [4.683, 6.789, 11.555], [12.983, 0.231, 12.887], [12.878, 10.061, 11.854], [7.927, 1.363, 2.539], [12.949, 7.435, 12.279], [1.64, 12.251, 4.534], [5.215, 9.188, 11.606], [2.226, 2.504, 0.427], [6.413, 5.19, 10.796], [5.716, 12.519, 4.862], [10.8, 9.621, 6.51], [7.713, 10.962, 4.336], [4.42, 9.325, 5.626], [10.12, 4.503, 9.382], [8.668, 5.31, 2.454], [3.233, 8.849, 3.419], [0.11, 1.788, 7.614], [12.523, 12.998, 4.948], [10.879, 12.713, 10.489], [2.518, 3.395, 5.913], [7.981, 9.568, 9.725], [2.308, 6.449, 3.834], [8.285, 11.571, 12.964], [2.336, 6.207, 1.255], [8.737, 8.217, 1.276], [9.871, 4.081, 6.003]], "S": [[7.452, 9.314, 12.264], [4.398, 5.762, 0.282], [4.5, 9.198, 1.597], [9.963, 10.406, 1.083], [11.48, 5.236, 7.74], [8.755, 12.772, 9.555], [3.012, 7.92, 6.743], [7.489, 3.618, 3.7], [8.081, 2.155, 11.902], [1.452, 8.092, 0.337], [6.278, 8.163, 6.353], [11.149, 4.382, 11.361], [0.036, 7.088, 3.735], [5.638, 9.011, 9.309], [7.865, 5.088, 6.892], [0.145, 11.487, 0.188], [1.171, 4.582, 0.158], [4.73, 3.779, 5.967], [9.166, 7.705, 9.193], [1.362, 5.068, 6.792], [8.546, 10.696, 6.555], [10.027, 2.379, 8.619], [3.488, 12.563, 1.541], [10.33, 5.663, 4.077], [11.157, 9.57, 4.197], [1.911, 11.479, 6.679], [5.225, 6.328, 3.566], [1.553, 10.406, 3.236], [7.59, 8.835, 3.361], [2.807, 6.959, 10.363], [12.241, 1.771, 5.69], [1.665, 3.305, 3.866], [7.377, 0.698, 4.791], [10.796, 0.484, 12.468], [7.885, 5.732, 12.446], [2.277, 1.47, 7.02], [11.447, 7.052, 0.87], [11.677, 11.9, 6.826], [10.82, 10.52, 10.917], [0.338, 1.473, 1.266], [7.122, 11.996, 1.678], [11.079, 13.12, 3.222], [5.385, 12.779, 7.078], [5.553, 12.557, 11.921], [3.081, 3.508, 10.237], [5.916, 1.894, 1.275], [0.214, 9.136, 8.651], [0.533, 1.132, 10.992], [6.286, 2.169, 8.946], [2.996, 11.485, 9.81], [9.918, 3.639, 1.272]]}}, "structure_relaxed_by_dft": {"cubic_cell_side_angstrom": 13.307, "positions_angstrom": {"Ge": [[5.611, 2.765, 11.203], [12.975, 13.157, 9.211], [5.232, 3.989, 3.839], [0.762, 10.942, 9.78], [6.008, 7.305, 1.445], [3.644, 0.203, 3.663], [0.945, 9.189, 6.434], [4.955, 7.164, 7.937], [1.411, 5.145, 10.898], [3.425, 2.557, 2.766], [9.293, 3.992, 12.524], [7.998, 5.764, 8.983], [2.93, 1.502, 11.49], [0.101, 4.233, 8.571], [9.931, 11.08, 3.213], [3.6, 11.194, 12.049], [5.47, 13.094, 0.731], [9.442, 12.95, 6.649], [4.084, 10.993, 7.615], [12.891, 8.698, 2.046], [7.396, 6.861, 4.663], [8.259, 1.689, 9.645], [12.202, 5.26, 2.486], [4.662, 6.781, 11.491], [12.914, 0.27, 12.923], [12.869, 10.096, 11.815], [7.911, 1.269, 2.602], [12.957, 7.429, 12.226], [1.607, 12.2, 4.472], [5.148, 9.197, 11.558], [2.171, 2.492, 0.517], [6.4, 5.156, 10.807], [5.412, 12.295, 5.043], [10.789, 9.622, 6.514], [7.639, 10.955, 4.231], [4.48, 9.481, 5.5], [10.097, 4.551, 9.373], [8.618, 5.17, 2.466], [3.306, 8.812, 3.344], [0.092, 1.831, 7.678], [12.508, 12.999, 4.962], [10.84, 12.712, 10.453], [2.525, 3.382, 6.026], [7.978, 9.635, 9.694], [2.366, 6.42, 3.817], [8.289, 11.475, 12.895], [2.361, 6.155, 1.236], [8.921, 8.128, 1.174], [9.871, 4.105, 5.995]], "S": [[7.394, 9.257, 12.139], [4.4, 5.71, 0.211], [4.589, 9.146, 1.51], [10.029, 10.328, 1.024], [11.43, 5.312, 7.706], [8.78, 12.811, 9.428], [3.084, 7.965, 6.65], [7.469, 3.475, 3.822], [8.1, 2.124, 11.867], [1.447, 8.062, 0.34], [6.347, 8.331, 6.233], [11.161, 4.352, 11.346], [0.077, 7.05, 3.673], [5.6, 9.198, 9.233], [7.812, 5.07, 6.865], [0.113, 11.515, 0.199], [1.095, 4.548, 0.21], [4.741, 3.743, 6.031], [9.067, 7.729, 9.053], [1.457, 5.097, 6.952], [8.625, 10.752, 6.479], [10.046, 2.439, 8.572], [3.476, 12.581, 1.557], [10.319, 5.651, 4.037], [11.282, 9.613, 4.202], [1.811, 11.433, 6.624], [5.244, 6.276, 3.555], [1.559, 10.308, 3.203], [7.776, 8.699, 3.201], [2.806, 6.994, 10.296], [12.21, 1.779, 5.756], [1.617, 3.235, 3.995], [7.277, 0.344, 4.755], [10.731, 0.457, 12.469], [7.924, 5.734, 12.427], [2.262, 1.46, 7.134], [11.413, 6.973, 0.814], [11.744, 11.898, 6.879], [10.805, 10.507, 10.867], [0.268, 1.458, 1.359], [7.074, 11.831, 1.602], [10.874, 13.152, 3.423], [5.216, 12.897, 7.219], [5.533, 12.582, 11.869], [3.019, 3.491, 10.336], [5.983, 1.864, 1.283], [0.297, 9.099, 8.664], [0.478, 1.202, 11.047], [6.246, 2.157, 8.978], [2.966, 11.601, 9.753], [9.9, 3.53, 1.277]]}}, "run_times": ["melt and quench on a learned NEP in LAMMPS, and an anneal on PET-MAD-S 1.6, 6 runs (100 atoms): 829 to 928 s each on 4 vCPUs (Intel Xeon).", "r²SCAN+rVV10 relaxation in VASP, 6 runs (100 atoms): 353 to 1,541 s each on 16 vCPUs (AMD EPYC, Intel Xeon).", "r²SCAN response to a field in VASP, 4 runs (100 atoms): 1,248 to 2,606 s each on 16 vCPUs (AMD EPYC, Intel Xeon).", "r²SCAN+rVV10 force constants in VASP, 4 runs (100 atoms): 432 to 709 s each on 16 vCPUs (AMD EPYC, Intel Xeon).", "r²SCAN+rVV10 elastic constants in VASP, 6 runs (100 atoms): 592 to 1,098 s each on 16 vCPUs (AMD EPYC, Intel Xeon).", "HSE06 levels in VASP, 4 runs (100 atoms): 120 to 210 s each on 16 vCPUs (AMD EPYC, Intel Xeon).", "r²SCAN optical spectrum in VASP, 4 runs (100 atoms): 342 to 619 s each on 16 vCPUs (AMD EPYC, Intel Xeon)."]}